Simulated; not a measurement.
{"formula": "Ba2SnTaO6", "space_group": "I4/m", "property": "orbital make-up of the electronic states", "method": {"name": "r²SCAN, with Löwdin's projections of the states", "program": "our DFT code", "known_error": "In our tests on 61 crystals, our DFT code and VASP agreed within 0.05 eV on a centre and 1 point on a share nine times in ten, but another choice of orbitals often changes a share by 10 to 60% of itself, and typically moves a centre by 0.1 eV, or by 0.3 for an early metal's d and 0.7 for a metal's p."}, "notes": ["Our DFT code projects the states on free atoms' orbitals, made orthogonal by Löwdin's method, and our own script averages over energy, so counts and shares are approximate.", "A shell's centre is the mean energy of the middle 80% of its filled states, over all its element's atoms, and its marks are the means around their 10% and 90% points. Its count includes its share of the bonds, so a formally empty shell has one too.", "What a shell has below the lowest energy that is counted, as in the 2s bands of N, O and F, is left out, so its count can be short.", "Energies are from the Fermi level, and states are counted down to −12 eV, or −17 for Ba 5p and Sn 5s. A shell may have gaps between its marks, so its centre is a mean and needn't be a level. Weight in a distant band can pull a mark far out, and the centre too.", "Densities of states are of both spins, and are converged to about 5%, except beside narrow peaks and in dips. Those at the Fermi level are averaged over about 0.1 eV, so beside a steep edge they take in its tail.", "The rest of the states lies in shells that aren't named, such as most elements' outer s, or in no orbital, as between the atoms. Most metals' empty p shells aren't projected on, so their neighbours' counts and shares take in part of that weight.", "The empty d shell of Ba is projected on for the shares, and not for the counts.", "The d shell of Ba is wide enough to take in part of the neighbours' states, so its weight at the Fermi level can be too high.", "These states are calculated without spin–orbit coupling, which would split Ba 5p, Sn 5p and Ta 5d."], "values": {"filled_shells": {"Ba 5p": {"electrons_per_atom": 5.9, "centre_eV": -13.99, "lower_mark_eV": -14.2, "upper_mark_eV": -13.1}, "Sn 5s": {"electrons_per_atom": 1.2, "centre_eV": -6.39, "lower_mark_eV": -9.9, "upper_mark_eV": -0.1}, "Sn 5p": {"electrons_per_atom": 1.0, "centre_eV": -6.91, "lower_mark_eV": -7.8, "upper_mark_eV": -4.9}, "Ta 5d": {"electrons_per_atom": 2.4, "centre_eV": -6.59, "lower_mark_eV": -7.9, "upper_mark_eV": -4.8}, "O 2p": {"electrons_per_atom": 5.0, "centre_eV": -5.23, "lower_mark_eV": -7.5, "upper_mark_eV": -3.9}}, "states_at_the_fermi_level_per_eV_per_atom": 0.21, "mean_states_per_eV_per_atom_in_ranges_from_the_fermi_level": {"−1.5 to 0 eV": 0.067, "−0.3 to 0 eV": 0.19, "0 to 0.3 eV": 0.21, "0 to 1.5 eV": 0.16}, "shares_at_the_fermi_level_percent": {"Sn 5s": 40, "O 2p": 35, "Ta 5d": 8, "Ba 5d": 1, "Sn 5p": 1, "the rest": 15}, "states_at_the_fermi_level_per_eV_per_atom_of_its_element": {"Ba 5d": 0.016, "Sn 5s": 0.85, "Sn 5p": 0.018, "Ta 5d": 0.16, "O 2p": 0.12}}, "structure": {"cell": {"a": 5.94, "c": 8.459}, "sites": [["Ba", "4d", 0, 0.5, 0.25], ["Sn", "2a", 0, 0, 0], ["Ta", "2b", 0, 0, 0.5], ["O", "4e", 0, 0, 0.2642], ["O", "8h", 0.2365, 0.2919, 0]], "relaxed_in": "r²SCAN", "starting_structure": "a calculated one from the Alexandria database"}, "ground_state": {"method": "r²SCAN", "program": "our DFT code", "energy_above_hull_meV_per_atom": 136, "magnetic_order": "none"}, "notes_on_the_results": {"notes": ["Within 1.5 eV of the Fermi level the density of states, per eV and atom and averaged over about 0.1 eV, is highest (1.18) at the upper end of that range. Unaveraged, it is under 0.002, as in a gap or a very light band, from about −3.53 to −1.03 eV."]}, "run_times": {"this_property": ["Our DFT code, r²SCAN single point with density of states, 2 runs (10 atoms, 9×9×9 k-mesh, 16×16×16 k-mesh for the density of states): 26 to 31 s each on 16 vCPUs (AMD EPYC).", "Of these, the runs added for the analysis of the shells (methods run: r²SCAN) used 6.9 vCPU-minutes.", "Of these, the runs added for the analysis of the Fermi level (methods run: r²SCAN) used 8.3 vCPU-minutes.", "A calculation may also rest on runs that weren't added for it."]}}